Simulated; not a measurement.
{"material": "amorphous Nb₅₃Ba₂₇Si₂₀ oxide", "family": "optical oxide films and glasses", "design": {"base": "Nb", "second": "Si", "second_percent": 20, "third": "Ba", "third_percent": 27, "fourth": null, "fourth_percent": 0}, "nominal_atomic_percent": {"Ba": 9.02, "Nb": 17.7, "O": 66.61, "Si": 6.68}, "method": "One cell of this glass, which learned potentials quenched from the melt and DFT then relaxed. One cell's values scatter about the glass's. Springs kept the hot anions from pairing. So fast a quench leaves more disorder than a real glass has, and the composition may really crystallise or unmix. VASP then calculated the cells in r²SCAN+rVV10 at one k-point, without spin. A cell counts as relaxed if no force is over 0.15 eV/Å. A learned potential proposes how the ions follow a strain or a field, and directions in which it slides are pinned. That can leave one cell's modulus a fifth too high. The moduli are Voigt's averages, an upper bound. Neighbours are counted within 1.32 times the cation's usual distance to its three nearest anions, and their means are over the cations. The mean bond length averages each kind of bond's median. The formation energy is from the elements' crystals and molecules, whose runs had their own cutoff and k-meshes, with no correction. The electrons' responses are plain r²SCAN's. The spectrum is of independent electrons on a finer mesh, with the empty bands raised by HSE06's shift. Tauc's line is fitted where α is 30,000 to 200,000 per cm, and no gap is given where it ends well below the cells' lowest transitions. The index is at 633 nm, from ε∞ in a finite field, with that spectrum's dispersion.", "check_against_measurements": {"summary": "Against measurements on dense films and bulk glasses of oxides and oxynitrides, this method's mean error, and its root-mean-square error in a change, were: density 1% low and 5% (45 cases); Young's modulus 18% low and 21% (29 cases); index 1% high and 3% (34 cases); dielectric constant κ 3% low and 37% (76 cases); Tauc gap 13% low and 23% (31 cases, and 1 with no value). Over amorphous materials of all sorts, they were 1% high and 2% for 50 bond lengths, and 1% high and 13% for 53 coordination numbers. No formation energy or thermal conductivity was compared.", "properties": {"density": {"bar": "met", "least_change_taken_as_resolved": "12%"}, "Young's modulus": {"bar": "missed, with an error in a change of 21% (23% among films), against a bar of 11% and 64% for predicting no change", "least_change_taken_as_resolved": "26%"}, "refractive index": {"bar": "missed, with an error in a change of 4.1% among films, against a bar of 3.5% and 19% for predicting no change", "least_change_taken_as_resolved": "7%"}, "dielectric constant κ": {"bar": "missed, with an error in a change of 37% (45% among films), against a bar of 15% and 90% for predicting no change", "least_change_taken_as_resolved": "57%"}, "Tauc gap": {"bar": "missed, with an error in a change of 23%, against a bar of 9% and 39% for predicting no change", "least_change_taken_as_resolved": "26%"}, "mean bond length": {"bar": "missed, with an error in a change of 2.7% among films, against a bar of 2% and 22% for predicting no change", "least_change_taken_as_resolved": "4%"}, "mean coordination number": {"bar": "missed, with an error in a change of 13% (15% among films), against a bar of 10% and 69% for predicting no change", "least_change_taken_as_resolved": "17%"}}}, "atoms_in_the_cell": {"Ba": 9, "Nb": 18, "O": 68, "Si": 7}, "density_g_per_cm3": 4.433, "youngs_modulus_gpa": 53.683, "mean_coordination": 5.882, "mean_bond_length_angstrom": 2.215, "formation_energy_ev_per_atom": -3.022, "static_dielectric_constant": 14.933, "refractive_index": 1.915, "tauc_gap_ev": 4.45, "bulk_modulus_gpa": 45.036, "shear_modulus_gpa": 20.626, "electronic_dielectric_constant": 3.533, "hse06_gap_between_levels_at_gamma_ev": 4.267, "failures": [], "structure_from_the_learned_potential": {"cubic_cell_side_angstrom": 11.627, "positions_angstrom": {"Ba": [[11.581, 2.792, 10.149], [1.849, 3.734, 5.944], [8.819, 0.207, 9.247], [0.67, 9.224, 8.578], [6.253, 10.806, 1.442], [8.359, 7.897, 7.466], [10.908, 11.535, 1.272], [2.0, 5.923, 2.476], [6.682, 6.051, 3.997]], "Nb": [[5.681, 3.646, 6.591], [10.056, 2.068, 4.129], [7.019, 2.214, 3.629], [1.095, 0.397, 4.624], [3.832, 0.534, 7.042], [3.733, 7.192, 7.235], [9.011, 10.453, 4.39], [3.109, 11.614, 11.09], [4.032, 8.399, 10.449], [3.892, 9.211, 5.085], [4.543, 2.842, 2.035], [1.909, 5.751, 10.33], [9.576, 8.537, 11.279], [5.202, 6.185, 0.625], [2.632, 9.995, 2.679], [9.26, 3.878, 7.238], [10.143, 7.31, 3.53], [5.114, 2.382, 10.547]], "O": [[8.49, 3.378, 3.867], [10.167, 2.381, 2.177], [1.69, 8.702, 1.52], [3.497, 10.718, 1.099], [2.665, 9.695, 10.453], [9.238, 2.764, 8.615], [5.333, 1.338, 2.958], [6.96, 5.808, 1.168], [0.591, 5.411, 8.946], [0.944, 2.283, 7.823], [0.242, 0.054, 6.32], [2.586, 6.155, 6.443], [3.776, 1.307, 9.737], [1.48, 11.568, 2.675], [4.404, 10.131, 3.357], [5.967, 3.755, 2.958], [6.536, 1.379, 10.6], [8.349, 0.793, 4.052], [5.292, 8.109, 0.308], [2.245, 11.578, 7.911], [2.897, 8.864, 6.724], [9.555, 5.525, 8.37], [0.866, 7.323, 10.926], [11.388, 0.16, 8.911], [9.108, 6.087, 2.38], [4.174, 1.511, 0.524], [2.966, 7.3, 9.061], [2.55, 1.194, 5.464], [9.692, 8.821, 9.516], [5.061, 5.653, 7.689], [8.925, 4.121, 0.545], [7.492, 4.447, 6.706], [4.451, 10.988, 5.756], [4.976, 3.931, 0.315], [5.539, 6.121, 10.217], [4.974, 8.676, 8.725], [9.573, 1.643, 11.431], [4.845, 4.541, 5.347], [3.302, 6.729, 11.486], [3.38, 4.669, 9.568], [0.338, 2.272, 4.298], [8.875, 6.729, 11.39], [2.075, 10.325, 4.632], [4.531, 6.113, 2.288], [0.014, 6.455, 3.954], [10.839, 7.768, 1.298], [10.348, 9.234, 3.624], [5.187, 11.391, 8.152], [1.476, 0.598, 11.306], [2.931, 8.23, 3.772], [5.703, 3.631, 9.072], [6.414, 2.301, 5.488], [7.27, 9.914, 8.872], [11.063, 4.673, 6.693], [3.042, 3.408, 2.773], [9.741, 2.513, 5.942], [4.264, 2.387, 7.128], [11.403, 9.566, 11.344], [8.85, 10.137, 6.134], [5.074, 10.335, 10.534], [1.403, 4.613, 11.603], [10.664, 0.173, 3.984], [8.613, 9.889, 0.346], [7.623, 1.945, 1.646], [8.942, 7.114, 4.891], [7.581, 9.802, 3.521], [11.158, 7.379, 7.372], [5.025, 7.821, 5.769]], "Si": [[5.734, 10.143, 9.031], [8.562, 5.653, 0.929], [11.079, 5.88, 7.82], [0.722, 0.713, 7.759], [0.513, 8.343, 0.498], [8.993, 2.538, 1.008], [4.917, 5.073, 9.198]]}}, "structure_relaxed_by_dft": {"cubic_cell_side_angstrom": 11.623, "positions_angstrom": {"Ba": [[11.558, 2.774, 10.107], [1.856, 3.74, 5.92], [8.799, 0.217, 9.227], [0.694, 9.22, 8.613], [6.26, 10.806, 1.445], [8.396, 7.934, 7.438], [10.944, 11.565, 1.252], [1.984, 5.924, 2.499], [6.696, 6.084, 3.992]], "Nb": [[5.669, 3.674, 6.584], [10.057, 2.087, 4.111], [7.016, 2.232, 3.64], [1.096, 0.393, 4.607], [3.816, 0.545, 7.037], [3.679, 7.191, 7.236], [9.051, 10.463, 4.393], [3.127, 11.556, 11.073], [4.076, 8.319, 10.462], [3.901, 9.227, 5.109], [4.531, 2.823, 2.069], [1.871, 5.72, 10.353], [9.594, 8.567, 11.261], [5.146, 6.07, 0.647], [2.663, 9.97, 2.692], [9.25, 3.914, 7.208], [10.155, 7.321, 3.531], [5.117, 2.367, 10.543]], "O": [[8.484, 3.402, 3.861], [10.163, 2.413, 2.168], [1.715, 8.688, 1.526], [3.51, 10.744, 1.12], [2.688, 9.628, 10.494], [9.223, 2.784, 8.571], [5.331, 1.335, 2.996], [6.94, 5.816, 1.128], [0.585, 5.414, 8.928], [0.947, 2.269, 7.784], [0.256, 0.013, 6.302], [2.518, 6.194, 6.402], [3.782, 1.289, 9.746], [1.496, 11.553, 2.679], [4.444, 10.093, 3.355], [5.969, 3.762, 2.945], [6.538, 1.355, 10.548], [8.371, 0.81, 4.015], [5.26, 8.066, 0.322], [2.241, 11.559, 7.923], [2.897, 8.886, 6.749], [9.562, 5.542, 8.332], [0.831, 7.295, 10.956], [11.375, 0.163, 8.896], [9.08, 6.126, 2.375], [4.214, 1.524, 0.531], [2.943, 7.246, 9.073], [2.542, 1.188, 5.505], [9.717, 8.855, 9.497], [4.961, 5.587, 7.669], [8.924, 4.149, 0.541], [7.473, 4.489, 6.683], [4.473, 11.003, 5.746], [4.937, 3.967, 0.347], [5.428, 6.208, 10.186], [4.974, 8.632, 8.718], [9.568, 1.659, 11.421], [4.836, 4.531, 5.307], [3.255, 6.66, 11.534], [3.349, 4.613, 9.618], [0.361, 2.262, 4.268], [8.897, 6.754, 11.374], [2.119, 10.325, 4.633], [4.526, 6.111, 2.326], [0.003, 6.417, 3.956], [10.835, 7.806, 1.342], [10.405, 9.241, 3.674], [5.126, 11.342, 8.158], [1.495, 0.561, 11.286], [2.938, 8.222, 3.793], [5.719, 3.675, 9.138], [6.432, 2.313, 5.496], [7.263, 9.903, 8.837], [11.074, 4.688, 6.659], [3.035, 3.391, 2.83], [9.779, 2.546, 5.915], [4.291, 2.391, 7.154], [11.425, 9.569, 11.345], [8.866, 10.178, 6.144], [5.092, 10.282, 10.537], [1.316, 4.575, 11.603], [10.686, 0.184, 3.97], [8.63, 9.928, 0.318], [7.604, 1.975, 1.637], [8.955, 7.112, 4.897], [7.645, 9.779, 3.491], [11.169, 7.405, 7.353], [5.006, 7.807, 5.784]], "Si": [[5.723, 10.107, 9.02], [8.554, 5.684, 0.915], [11.093, 5.896, 7.784], [0.722, 0.694, 7.739], [0.517, 8.342, 0.522], [8.98, 2.561, 0.997], [4.862, 5.073, 9.207]]}}, "run_times": ["melt and quench on the learned potential PET-MAD-S 1.6 (with VASP's single points, to correct its pressure), 6 runs (99 to 104 atoms): 8,626 to 9,340 s each on 4 vCPUs (AMD EPYC).", "r²SCAN+rVV10 relaxation in VASP, 6 runs (99 to 104 atoms): 611 to 2,366 s each on 16 vCPUs (AMD EPYC, Intel Xeon).", "r²SCAN response to a field in VASP, 4 runs (99 to 102 atoms): 2,970 to 4,806 s each on 16 vCPUs (AMD EPYC, Intel Xeon).", "r²SCAN+rVV10 force constants in VASP, 4 runs (99 to 102 atoms): 629 to 920 s each on 16 vCPUs (AMD EPYC, Intel Xeon).", "r²SCAN+rVV10 elastic constants in VASP, 6 runs (99 to 104 atoms): 1,049 to 2,168 s each on 16 vCPUs (AMD EPYC, Intel Xeon).", "HSE06 levels in VASP, 4 runs (99 to 102 atoms): 397 to 1,471 s each on 16 vCPUs (AMD EPYC, Intel Xeon).", "r²SCAN optical spectrum in VASP, 4 runs (99 to 102 atoms): 1,097 to 1,396 s each on 16 vCPUs (AMD EPYC)."]}